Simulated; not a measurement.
{"formula": "Mg6In5Bi", "space_group": "Immm", "property": "optical response and colour of a metal", "method": {"name": "r²SCAN", "program": "dft", "known_error": "In our tests on 21 metals, its reflectance near 633 nm missed the measured one by 4 percentage points in the median, but by 19 to 28 in copper, TiN and AuAl₂, and in an earlier test by 38 in VN."}, "notes": ["The spectrum is that of independent particles, without local fields or spin–orbit coupling. The free electrons' damping isn't calculated, but taken as 0.1 eV. The transitions between bands are smeared by 0.1 eV, and their lifetimes, which would smooth peaks and dips, are left out.", "A reflectance is a flat surface's at normal incidence, and the colour is that of its mirror reflection in daylight. They and ε are means over polarisations. The film is free-standing and has that mean ε, and the sunlight is AM1.5G. The sphere is far smaller than the wavelength, and a value for a range is a mean over photon energy. The dip is the lowest clear local minimum from 390 to 750 nm, and its place is only rough.", "The lowest plasmon is taken as the first energy at which ε₁ rises through zero with an ε₂ under 2, or under 5 if that zero is sharp. The strongest peak of energy loss can lie far higher. Over 8 eV ε₁ often grazes zero, so the plasmon can be many eV wide, and another zero could have counted. Its energy hasn't been tested against measurement."], "values": {"unscreened_plasma_energy_of_free_electrons_eV": 7.63, "least_unscreened_plasma_energy_over_polarisations_eV": 7.12, "polarisation_of_plasmon_and_onset": "along c", "lowest_plasmon_eV": 11.58, "interband_onset_eV": null, "reflectance_percent": {"450 nm": 79, "550 nm": 78, "633 nm": 78, "650 nm": 78}, "permittivity_at_633_nm": {"ε1": -24, "ε2": 21}, "dip_in_reflectance": {"wavelength_nm": 740, "reflectance_percent": 75}, "interband_ε2": {"0.5 eV": 119, "0.75 eV": 59, "1 eV": 47, "1.25 eV": 23, "1.5 eV": 19, "2 eV": 19, "3 eV": 9.2, "5 eV": 1.7}, "plasmonic_quality_−ε1/ε2_at_633_nm": 1.1, "colour_CIELAB": {"L*": 91, "a*": 0, "b*": -1, "C*": 1}, "sunlight_absorbed_by_an_opaque_piece_percent": 18, "daylight_through_a_10_nm_film_percent": 17, "width_of_hyperbolic_range_eV": 0.0, "absorption_of_a_small_sphere_in_water_um2_per_um3": {"400 to 700 nm": 7.8, "700 to 1350 nm": 2.4}, "mean_interband_ε2_from_800_to_2500_nm": 46}, "structure": {"cell": {"a": 4.618, "b": 8.697, "c": 14.021}, "sites": [["Mg", "4g", 0, 0.246, 0], ["Mg", "8l", 0, 0.25, 0.3322], ["In", "2b", 0, 0.5, 0.5], ["In", "4i", 0, 0, 0.1642], ["In", "4j", 0.5, 0, 0.3241], ["Bi", "2c", 0.5, 0.5, 0]], "relaxed_in": "r²SCAN", "starting_structure": "a calculated one from the Alexandria database"}, "ground_state": {"method": "r²SCAN", "program": "dft", "energy_above_hull_meV_per_atom": 52, "magnetic_order": "none"}, "notes_on_the_results": {"notes": ["The free electrons' plasma energy is 7.63 eV (7.7 along a, 7.1 along b and 8.1 along c). The plasmon is given for light polarised along c, where the crystal conducts best. With the transitions between bands, the lowest plasmon lies at 11.58 eV, where that polarisation's ε₁ rises through zero and ε₂, with the free electrons' part, is 0.11.", "Up to 8 eV, the mean ε₂ of the transitions between bands has a local peak of 25 at 1.8 eV. For light polarised along c, the ε₂ of the transitions between bands is already over 1 at 0.3 eV, the lowest energy that is looked at, so no onset is given. A clear window, in which it stays under 1 just above the plasmon, is looked for only where the plasmon lies under 5 eV.", "At 633 nm, by axis, ε is −32 + 19i along a, −9.0 + 26i along b and −32 + 19i along c. Depending on the polarisation, it reflects 84% along a, 65% along b and 85% along c, a contrast of 20 points.", "The absorption of a small sphere of it in water has no strong, clear peak between 0.5 and 5 eV, but rises to 99 μm² per μm³ by 5 eV. The sphere's plasmon needs ε₁ near −3.5 and a small ε₂."]}, "run_times": {"this_property": ["r²SCAN single point with independent-particle optics (12 atoms, 225 k-points, 152 bands, k·p interpolation between the k-points): 3.0 min on 4 vCPUs (AMD EPYC)."]}}